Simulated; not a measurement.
{"material": "VPt on AlN(10-10)", "family": "contacts to nitride semiconductors", "design": {"semiconductor": "AlN", "face": "(10-10)", "contact": "VPt"}, "name": "VPt on AlN(10-10)", "semiconductor": "AlN", "semiconductor_face": "(10-10)", "contact": "VPt", "contact_structure": "relaxed from COD 1538690", "contact_space_group": "P4/mmm", "spin": "none, so any magnetic order is left out", "terminating_element": null, "segregated_element": null, "method": "Periodic cells of alternating semiconductor and contact, each with two interfaces and its own orientation of the contact, which takes the strain. The learned potential PET-MAD chose each cell's endings and arrangement. Our DFT code then relaxed all but the semiconductor's middle in r²SCAN (PAW, 480 eV). A barrier joins r²SCAN's Fermi level to the bulk's HSE06 band edges through the electrostatic potential in that middle, with spin–orbit coupling in the valence edge. It and the interface energy are means of the cell's two interfaces. The interface energy is against the bulk semiconductor and the strained contact, whose strain energy is the learned potential's, at the chemical potentials given, which are in the middle of any range that is left free, and against the pure element for any added atoms. That with no reservoir has each cell at the potentials that favour it least, of those that the two crystals allow. A relaxation has settled once its forces are under 0.12 eV/Å and the next step promises under 0.03 eV, or once they are under 0.35 eV/Å and two steps have gained under 0.03 eV.", "check_against_measurements": {"summary": "This method failed its comparison with measurements on such contacts. Against published electron barriers of 13 contacts on GaN and AlN, it was 1.16 eV off (root mean square), though studies of n-type and p-type layers differ by more than that among themselves. Within one study, the difference between two contacts was 1.00 eV off, which is worse than the 0.42 eV of predicting none. AlGaN₂, BN, most compounds and interface energies are unchecked. That comparison came before the search was made to favour stoichiometric faces, and a rerun of most of its cases was still worse than predicting none. The calculated gaps of GaN and AlN are 3.15 and 5.61 eV, against a measured 3.43 (Liu et al., MRS Proceedings) and 6.02 (Physical Review B 82, 075208, 2010). So these values are this method's, and aren't known to be a real contact's.", "properties": {}}, "notes": ["every interface is clean and at 0 K; the search lets the outer 3 to 4 Å of each crystal mix, which for a reactive metal can take up most or all of the contact, as that may be only 11 Å thick", "the search is short and can miss the lowest arrangement, and the barriers have no image lowering or band bending", "the k-mesh is shifted to leave out the zone's centre, so states at a band's very edge aren't sampled; a negative barrier means that the Fermi level lies in the band, and its size is rough", "VASP supplied the band edges' small steps from the k-mesh to the true extrema, and the spin–orbit shift", "in choosing the cells, any more or less N than a stoichiometric face has was priced at whichever end of the semiconductor's range of chemical potentials favours it least"], "electron_barrier_eV": 2.84, "hole_barrier_eV": 2.77, "hse06_band_gap_eV": 5.61, "interface_energy_J_per_m2": 2.33, "interface_energy_with_no_reservoir_J_per_m2": 2.54, "values_are": "means over the cells", "cells_without_a_result": 0, "barrier_standard_error_eV": 0.28, "barrier_standard_error_is": "from the difference between a cell's two interfaces", "chemical_potentials_against_the_elements_eV": {"Al": -1.63, "N": -1.63, "V": -0.62, "Pt": -0.62}, "cells": [{"contact_face": "(100)", "contact_strains_percent": [5.4, -6.4], "area_angstrom2": 30.9, "formula": "Al34N34Pt17V15", "electron_barrier_eV": 2.59, "hole_barrier_eV": 3.02, "interface_energy_J_per_m2": 2.35, "rough_electron_barriers_at_the_semiconductors_upper_and_lower_faces_from_the_field_in_its_middle_eV": [2.03, 3.15], "k_mesh": [6, 4, 1], "largest_force_eV_per_angstrom": 0.063, "relaxation_settled": true, "thickest_mixed_layer_angstrom": 0.0, "contact_atoms": 32, "contact_atoms_over_3.6_angstrom_from_the_semiconductors": 21, "structure_from_the_learned_potential": {"lattice_angstrom": [[0.0, 4.974, 0.0], [-6.212, 0.0, 0.0], [3.007, -2.015, 38.478]], "species": ["Pt", "Pt", "Pt", "V", "V", "V", "Pt", "Pt", "Pt", "Pt", "V", "Al", "Al", "N", "N", "N", "Al", "N", "Al", "Al", "N", "Al", "N", "N", "N", "Al", "Al", "Al", "N", "Al", "N", "Al", "N", "Al", "N", "Al", "N", "Al", "N", "Al", "N", "Al", "N", "Al", "N", "Al", "N", "Al", "N", "Al", "N", "Al", "N", "Al", "N", "Al", "N", "Al", "N", "Al", "N", "Al", "N", "Al", "N", "Al", "N", "Al", "N", "Al", "N", "Al", "N", "Al", "N", "N", "Al", "N", "Al", "V", "V", "Pt", "Pt", "Pt", "Pt", "V", "V", "V", "Pt", "Pt", "Pt", "V", "V", "V", "Pt", "Pt", "Pt", "V", "V", "V"], "cartesian_positions_angstrom": [[-1.294, 2.728, -16.982], [-5.566, 4.549, -16.928], [-3.38, 1.084, -16.858], [-3.496, 3.562, -15.818], [-5.45, 1.947, -15.486], [-1.233, 0.618, -15.408], [-1.617, 3.124, -14.284], [-5.424, 4.396, -14.197], [-3.133, 0.691, -13.753], [-5.863, 1.867, -12.949], [-3.618, 2.999, -12.949], [-6.17, 4.976, -11.262], [-3.097, 0.128, -11.256], [-3.155, 3.15, -11.187], [-6.209, 3.109, -11.156], [-1.54, 0.61, -10.363], [-1.541, 2.504, -10.347], [-4.635, 0.603, -10.289], [-4.708, 2.485, -10.257], [-1.552, 4.984, -8.53], [-1.563, 3.084, -8.551], [-4.651, 4.976, -8.493], [-4.66, 3.083, -8.496], [-0.005, 0.598, -7.633], [-3.096, 0.599, -7.626], [-0.013, 2.497, -7.616], [-3.1, 2.495, -7.614], [-0.002, 0.014, -5.823], [-0.003, 3.088, -5.834], [-3.103, 0.012, -5.821], [-3.104, 3.087, -5.832], [-1.553, 2.501, -4.931], [-1.553, 0.602, -4.931], [-4.659, 2.501, -4.931], [-4.659, 0.602, -4.931], [-4.659, 0.014, -3.138], [-4.659, 3.089, -3.138], [-1.553, 0.014, -3.138], [-1.553, 3.089, -3.138], [0.0, 2.501, -2.242], [0.0, 0.602, -2.242], [-3.106, 2.501, -2.242], [-3.106, 0.602, -2.242], [-3.106, 0.014, -0.448], [-3.106, 3.089, -0.448], [0.0, 0.014, -0.448], [0.0, 3.089, -0.448], [-4.659, 2.501, 0.448], [-4.659, 0.602, 0.448], [-1.553, 2.501, 0.448], [-1.553, 0.602, 0.448], [-1.553, 0.014, 2.242], [-1.553, 3.089, 2.242], [-4.659, 0.014, 2.242], [-4.659, 3.089, 2.242], [-3.106, 2.501, 3.138], [-3.106, 0.602, 3.138], [0.0, 2.501, 3.138], [0.0, 0.602, 3.138], [0.0, 0.014, 4.931], [0.0, 3.089, 4.931], [-3.106, 0.014, 4.931], [-3.106, 3.089, 4.931], [-1.551, 2.501, 5.812], [-1.55, 0.601, 5.861], [-4.66, 2.498, 5.798], [-4.662, 0.602, 5.842], [-4.668, 4.977, 7.61], [-4.662, 3.086, 7.602], [-1.543, 4.981, 7.641], [-1.547, 3.083, 7.635], [-3.12, 2.498, 8.478], [-3.123, 0.61, 8.521], [-6.193, 2.491, 8.494], [-6.193, 0.598, 8.581], [-3.179, 3.124, 10.257], [-3.17, 0.063, 10.298], [-6.132, 3.093, 10.287], [-6.164, 0.094, 10.421], [-1.565, 2.928, 11.215], [-4.683, 2.885, 11.556], [-1.669, 0.588, 12.054], [-4.518, 0.545, 12.335], [-0.22, 3.777, 13.393], [-2.671, 2.629, 13.47], [-0.4, 1.395, 14.511], [-2.476, 0.108, 14.631], [-4.549, 3.273, 14.9], [-4.554, 0.819, 16.032], [-2.403, 2.369, 16.121], [-0.453, 4.198, 16.089], [-4.539, 3.281, 17.466], [-2.482, 4.94, 17.464], [-0.388, 1.616, 17.477], [-4.536, 0.786, 18.8], [-2.468, 2.446, 18.825], [-0.405, 4.112, 18.816], [-4.546, 3.3, 20.101], [-2.441, 4.942, 20.162], [-0.406, 1.612, 20.152]]}, "structure_relaxed_in_r2scan": {"lattice_angstrom": [[0.0, 4.974, 0.0], [-6.212, 0.0, 0.0], [3.045, -2.017, 38.504]], "species": ["Pt", "Pt", "Pt", "V", "V", "V", "Pt", "Pt", "Pt", "Pt", "V", "Al", "Al", "N", "N", "N", "Al", "N", "Al", "Al", "N", "Al", "N", "N", "N", "Al", "Al", "Al", "N", "Al", "N", "Al", "N", "Al", "N", "Al", "N", "Al", "N", "Al", "N", "Al", "N", "Al", "N", "Al", "N", "Al", "N", "Al", "N", "Al", "N", "Al", "N", "Al", "N", "Al", "N", "Al", "N", "Al", "N", "Al", "N", "Al", "N", "Al", "N", "Al", "N", "Al", "N", "Al", "N", "N", "Al", "N", "Al", "V", "V", "Pt", "Pt", "Pt", "Pt", "V", "V", "V", "Pt", "Pt", "Pt", "V", "V", "V", "Pt", "Pt", "Pt", "V", "V", "V"], "cartesian_positions_angstrom": [[-1.292, 2.664, -17.009], [-5.593, 4.502, -16.967], [-3.42, 1.087, -16.904], [-3.474, 3.642, -15.853], [-5.464, 1.908, -15.499], [-1.238, 0.584, -15.416], [-1.634, 3.069, -14.316], [-5.41, 4.366, -14.252], [-3.123, 0.692, -13.759], [-5.866, 1.858, -12.984], [-3.615, 2.991, -12.942], [-6.165, 5.006, -11.283], [-3.091, 0.147, -11.261], [-3.158, 3.169, -11.173], [-6.205, 3.135, -11.149], [-1.534, 0.63, -10.346], [-1.537, 2.524, -10.36], [-4.629, 0.624, -10.28], [-4.712, 2.506, -10.268], [-1.55, 4.995, -8.546], [-1.562, 3.095, -8.537], [-4.649, 4.988, -8.509], [-4.657, 3.096, -8.486], [-0.003, 0.606, -7.626], [-3.093, 0.606, -7.618], [-0.011, 2.506, -7.626], [-3.1, 2.503, -7.621], [-0.002, 0.016, -5.836], [-0.003, 3.09, -5.825], [-3.103, 0.014, -5.833], [-3.104, 3.09, -5.821], [-1.553, 2.501, -4.931], [-1.553, 0.602, -4.931], [-4.659, 2.501, -4.931], [-4.659, 0.602, -4.931], [-4.659, 0.014, -3.138], [-4.659, 3.089, -3.138], [-1.553, 0.014, -3.138], [-1.553, 3.089, -3.138], [0.0, 2.501, -2.242], [0.0, 0.602, -2.242], [-3.106, 2.501, -2.242], [-3.106, 0.602, -2.242], [-3.106, 0.014, -0.448], [-3.106, 3.089, -0.448], [0.0, 0.014, -0.448], [0.0, 3.089, -0.448], [-4.659, 2.501, 0.448], [-4.659, 0.602, 0.448], [-1.553, 2.501, 0.448], [-1.553, 0.602, 0.448], [-1.553, 0.014, 2.242], [-1.553, 3.089, 2.242], [-4.659, 0.014, 2.242], [-4.659, 3.089, 2.242], [-3.106, 2.501, 3.138], [-3.106, 0.602, 3.138], [0.0, 2.501, 3.138], [0.0, 0.602, 3.138], [0.0, 0.014, 4.931], [0.0, 3.089, 4.931], [-3.106, 0.014, 4.931], [-3.106, 3.089, 4.931], [-1.552, 2.502, 5.829], [-1.551, 0.6, 5.849], [-4.661, 2.499, 5.816], [-4.662, 0.603, 5.829], [-4.671, 4.985, 7.62], [-4.668, 3.095, 7.599], [-1.548, 4.988, 7.655], [-1.553, 3.09, 7.627], [-3.125, 2.503, 8.49], [-3.128, 0.62, 8.509], [-6.202, 2.493, 8.506], [-6.197, 0.605, 8.561], [-3.179, 3.148, 10.249], [-3.183, 0.106, 10.314], [-6.15, 3.107, 10.28], [-6.152, 0.116, 10.421], [-1.588, 2.954, 11.182], [-4.704, 2.931, 11.531], [-1.643, 0.585, 12.054], [-4.522, 0.584, 12.335], [-0.19, 3.759, 13.419], [-2.631, 2.608, 13.462], [-0.425, 1.334, 14.5], [-2.44, 0.087, 14.623], [-4.535, 3.208, 14.859], [-4.532, 0.799, 16.027], [-2.377, 2.367, 16.124], [-0.432, 4.184, 16.106], [-4.518, 3.248, 17.434], [-2.462, 4.932, 17.464], [-0.378, 1.569, 17.466], [-4.526, 0.786, 18.799], [-2.442, 2.425, 18.822], [-0.372, 4.08, 18.809], [-4.521, 3.283, 20.111], [-2.428, 4.904, 20.144], [-0.382, 1.593, 20.179]]}}, {"contact_face": "(001)", "contact_strains_percent": [-1.8, -6.5], "area_angstrom2": 46.3, "formula": "Al54N54Pt25V24", "electron_barrier_eV": 3.09, "hole_barrier_eV": 2.52, "interface_energy_J_per_m2": 2.32, "rough_electron_barriers_at_the_semiconductors_upper_and_lower_faces_from_the_field_in_its_middle_eV": [2.99, 3.19], "k_mesh": [6, 4, 1], "largest_force_eV_per_angstrom": 0.083, "relaxation_settled": true, "thickest_mixed_layer_angstrom": 0.0, "contact_atoms": 49, "contact_atoms_over_3.6_angstrom_from_the_semiconductors": 35, "structure_from_the_learned_potential": {"lattice_angstrom": [[3.106, 4.974, 0.0], [-6.212, 4.974, 0.0], [1.982, 1.905, 38.93]], "species": ["V", "V", "V", "V", "V", "V", "V", "Pt", "Pt", "Pt", "Pt", "Pt", "Pt", "V", "Al", "Al", "Al", "N", "N", "N", "N", "Al", "Al", "N", "N", "Al", "N", "Al", "N", "Al", "Al", "N", "N", "N", "N", "Al", "Al", "Al", "Al", "N", "Al", "N", "Al", "N", "Al", "N", "Al", "N", "Al", "N", "Al", "N", "Al", "N", "Al", "N", "Al", "N", "Al", "N", "Al", "N", "Al", "N", "Al", "N", "Al", "N", "Al", "N", "Al", "N", "Al", "N", "Al", "N", "Al", "N", "Al", "N", "Al", "N", "Al", "N", "Al", "N", "Al", "N", "Al", "N", "Al", "N", "Al", "N", "Al", "N", "Al", "N", "Al", "Al", "Al", "N", "N", "N", "N", "Al", "N", "Al", "Al", "N", "Al", "N", "Al", "N", "Al", "N", "N", "N", "N", "Al", "Al", "Al", "V", "V", "Pt", "Pt", "Pt", "Pt", "Pt", "V", "V", "V", "V", "V", "V", "V", "Pt", "Pt", "Pt", "Pt", "Pt", "Pt", "Pt", "V", "V", "V", "V", "V", "V", "V", "Pt", "Pt", "Pt", "Pt", "Pt", "Pt", "Pt"], "cartesian_positions_angstrom": [[-1.789, 2.897, -15.453], [-3.114, 5.038, -15.443], [-2.213, 8.566, -15.42], [0.404, 4.272, -15.414], [-0.963, 6.473, -15.423], [-0.434, 0.793, -15.404], [-4.469, 7.133, -15.389], [-1.451, 4.638, -13.567], [0.759, 6.139, -13.557], [2.193, 4.019, -13.547], [-4.774, 5.262, -13.487], [-0.017, 2.504, -13.4], [-2.596, 6.916, -13.266], [-3.509, 3.159, -12.959], [-0.001, 4.948, -11.24], [-3.085, 9.916, -11.209], [-3.091, 5.158, -11.206], [-0.012, 3.083, -11.217], [-3.101, 8.011, -11.175], [-3.138, 3.205, -11.159], [1.556, 5.571, -10.354], [-1.545, 2.492, -10.358], [-4.69, 7.47, -10.341], [-4.674, 5.588, -10.292], [-1.512, 5.595, -10.291], [-1.563, 7.477, -10.269], [-1.559, 3.072, -8.552], [1.552, 4.984, -8.518], [1.549, 3.09, -8.54], [-1.548, 4.969, -8.499], [-4.658, 4.987, -8.491], [-1.553, 8.067, -8.502], [-0.006, 0.602, -7.627], [0.002, 5.57, -7.625], [-3.101, 5.576, -7.623], [-0.003, 2.5, -7.63], [-3.115, 7.476, -7.618], [0.005, 7.468, -7.617], [-3.105, 4.987, -5.82], [-3.104, 3.088, -5.834], [-0.002, 0.015, -5.823], [-3.108, 8.063, -5.833], [0.002, 4.985, -5.822], [-0.002, 3.087, -5.839], [-1.553, 7.475, -4.931], [-1.553, 5.576, -4.931], [1.553, 2.501, -4.931], [-4.659, 5.576, -4.931], [-1.553, 2.501, -4.931], [1.553, 5.576, -4.931], [-1.553, 4.988, -3.138], [-1.553, 3.089, -3.138], [-4.659, 4.988, -3.138], [-1.553, 8.062, -3.138], [1.553, 4.988, -3.138], [1.553, 3.089, -3.138], [-3.106, 2.501, -2.242], [0.0, 5.576, -2.242], [-3.106, 7.475, -2.242], [-3.106, 5.576, -2.242], [0.0, 2.501, -2.242], [0.0, 0.602, -2.242], [0.0, 4.988, -0.448], [0.0, 3.089, -0.448], [-3.106, 4.988, -0.448], [-3.106, 3.089, -0.448], [0.0, 0.014, -0.448], [-3.106, 8.062, -0.448], [-1.553, 2.501, 0.448], [1.553, 5.576, 0.448], [-1.553, 7.475, 0.448], [-1.553, 5.576, 0.448], [1.553, 2.501, 0.448], [-4.659, 5.576, 0.448], [1.553, 4.988, 2.242], [1.553, 3.089, 2.242], [-1.553, 4.988, 2.242], [-1.553, 3.089, 2.242], [-4.659, 4.988, 2.242], [-1.553, 8.062, 2.242], [0.0, 2.501, 3.138], [0.0, 0.602, 3.138], [-3.106, 2.501, 3.138], [0.0, 5.576, 3.138], [-3.106, 7.475, 3.138], [-3.106, 5.576, 3.138], [0.0, 0.014, 4.931], [-3.106, 8.062, 4.931], [0.0, 4.988, 4.931], [0.0, 3.089, 4.931], [-3.106, 4.988, 4.931], [-3.106, 3.089, 4.931], [1.556, 2.502, 5.82], [-4.656, 5.577, 5.835], [-1.555, 2.503, 5.822], [1.551, 5.578, 5.833], [-1.552, 7.474, 5.822], [-1.556, 5.576, 5.841], [-4.653, 4.982, 7.615], [1.551, 4.988, 7.615], [-1.558, 4.986, 7.627], [1.564, 3.09, 7.624], [-1.548, 8.059, 7.627], [-1.558, 3.09, 7.626], [0.006, 0.604, 8.503], [0.004, 2.497, 8.487], [-0.006, 5.582, 8.53], [-3.097, 7.467, 8.512], [-0.001, 7.475, 8.519], [-3.111, 5.564, 8.563], [-3.099, 9.981, 10.28], [-0.01, 3.103, 10.274], [-0.0, 4.973, 10.303], [-3.049, 8.09, 10.307], [-3.139, 4.981, 10.355], [-3.109, 3.08, 10.359], [1.562, 5.522, 11.154], [-4.695, 5.733, 11.193], [-1.56, 5.547, 11.234], [-1.519, 2.438, 11.224], [1.57, 2.722, 11.24], [-1.552, 7.483, 11.29], [-5.073, 5.758, 13.018], [-1.58, 5.14, 13.077], [2.038, 4.51, 13.29], [-0.262, 2.99, 13.493], [-3.773, 3.828, 13.601], [-2.899, 7.212, 13.606], [0.538, 6.55, 13.639], [1.525, 2.683, 15.43], [-2.517, 9.088, 15.45], [-0.662, 1.24, 15.446], [0.184, 4.776, 15.466], [-2.009, 3.405, 15.495], [-3.376, 5.523, 15.517], [-1.159, 6.901, 15.508], [-5.139, 5.868, 17.492], [-0.251, 3.026, 17.467], [-1.587, 5.158, 17.508], [-2.923, 7.294, 17.478], [1.96, 4.448, 17.472], [0.639, 6.58, 17.462], [-3.81, 3.734, 17.476], [1.508, 2.666, 19.496], [0.188, 4.798, 19.491], [-1.145, 6.934, 19.488], [-2.481, 9.066, 19.491], [-0.703, 1.249, 19.493], [-2.033, 3.372, 19.487], [-3.371, 5.517, 19.491], [-5.137, 5.865, 21.532], [-0.256, 3.023, 21.525], [-1.589, 5.156, 21.478], [-2.922, 7.288, 21.511], [1.963, 4.447, 21.494], [0.632, 6.581, 21.504], [-3.81, 3.736, 21.483]]}, "structure_relaxed_in_r2scan": {"lattice_angstrom": [[3.106, 4.974, 0.0], [-6.212, 4.974, 0.0], [1.825, 2.074, 38.92]], "species": ["V", "V", "V", "V", "V", "V", "V", "Pt", "Pt", "Pt", "Pt", "Pt", "Pt", "V", "Al", "Al", "Al", "N", "N", "N", "N", "Al", "Al", "N", "N", "Al", "N", "Al", "N", "Al", "Al", "N", "N", "N", "N", "Al", "Al", "Al", "Al", "N", "Al", "N", "Al", "N", "Al", "N", "Al", "N", "Al", "N", "Al", "N", "Al", "N", "Al", "N", "Al", "N", "Al", "N", "Al", "N", "Al", "N", "Al", "N", "Al", "N", "Al", "N", "Al", "N", "Al", "N", "Al", "N", "Al", "N", "Al", "N", "Al", "N", "Al", "N", "Al", "N", "Al", "N", "Al", "N", "Al", "N", "Al", "N", "Al", "N", "Al", "N", "Al", "Al", "Al", "N", "N", "N", "N", "Al", "N", "Al", "Al", "N", "Al", "N", "Al", "N", "Al", "N", "N", "N", "N", "Al", "Al", "Al", "V", "V", "Pt", "Pt", "Pt", "Pt", "Pt", "V", "V", "V", "V", "V", "V", "V", "Pt", "Pt", "Pt", "Pt", "Pt", "Pt", "Pt", "V", "V", "V", "V", "V", "V", "V", "Pt", "Pt", "Pt", "Pt", "Pt", "Pt", "Pt"], "cartesian_positions_angstrom": [[-1.637, 2.676, -15.446], [-2.95, 4.81, -15.477], [-2.032, 8.392, -15.438], [0.609, 4.1, -15.409], [-0.781, 6.266, -15.468], [-0.322, 0.568, -15.37], [-4.352, 6.964, -15.392], [-1.282, 4.407, -13.587], [0.865, 5.948, -13.528], [2.363, 3.8, -13.421], [-4.606, 5.084, -13.513], [0.134, 2.278, -13.322], [-2.427, 6.672, -13.541], [-3.341, 3.032, -13.016], [0.0, 4.978, -11.232], [-3.103, 10.048, -11.213], [-3.138, 5.114, -11.216], [-0.036, 3.105, -11.16], [-3.153, 8.167, -11.159], [-3.149, 3.181, -11.175], [1.529, 5.618, -10.304], [-1.569, 2.52, -10.329], [-4.686, 7.529, -10.333], [-4.667, 5.643, -10.275], [-1.562, 5.629, -10.323], [-1.623, 7.524, -10.328], [-1.575, 3.112, -8.524], [1.541, 5.004, -8.516], [1.537, 3.114, -8.507], [-1.566, 5.008, -8.525], [-4.672, 5.01, -8.505], [-1.569, 8.084, -8.52], [-0.014, 0.62, -7.616], [-0.015, 5.591, -7.623], [-3.114, 5.592, -7.618], [-0.016, 2.52, -7.629], [-3.123, 7.492, -7.624], [-0.015, 7.489, -7.628], [-3.106, 4.991, -5.829], [-3.108, 3.092, -5.827], [-0.002, 0.019, -5.829], [-3.106, 8.067, -5.824], [-0.002, 4.992, -5.832], [-0.003, 3.094, -5.826], [-1.553, 7.475, -4.931], [-1.553, 5.576, -4.931], [1.553, 2.501, -4.931], [-4.659, 5.576, -4.931], [-1.553, 2.501, -4.931], [1.553, 5.576, -4.931], [-1.553, 4.988, -3.138], [-1.553, 3.089, -3.138], [-4.659, 4.988, -3.138], [-1.553, 8.062, -3.138], [1.553, 4.988, -3.138], [1.553, 3.089, -3.138], [-3.106, 2.501, -2.242], [0.0, 5.576, -2.242], [-3.106, 7.475, -2.242], [-3.106, 5.576, -2.242], [0.0, 2.501, -2.242], [0.0, 0.602, -2.242], [0.0, 4.988, -0.448], [0.0, 3.089, -0.448], [-3.106, 4.988, -0.448], [-3.106, 3.089, -0.448], [0.0, 0.014, -0.448], [-3.106, 8.062, -0.448], [-1.553, 2.501, 0.448], [1.553, 5.576, 0.448], [-1.553, 7.475, 0.448], [-1.553, 5.576, 0.448], [1.553, 2.501, 0.448], [-4.659, 5.576, 0.448], [1.553, 4.988, 2.242], [1.553, 3.089, 2.242], [-1.553, 4.988, 2.242], [-1.553, 3.089, 2.242], [-4.659, 4.988, 2.242], [-1.553, 8.062, 2.242], [0.0, 2.501, 3.138], [0.0, 0.602, 3.138], [-3.106, 2.501, 3.138], [0.0, 5.576, 3.138], [-3.106, 7.475, 3.138], [-3.106, 5.576, 3.138], [0.0, 0.014, 4.931], [-3.106, 8.062, 4.931], [0.0, 4.988, 4.931], [0.0, 3.089, 4.931], [-3.106, 4.988, 4.931], [-3.106, 3.089, 4.931], [1.556, 2.503, 5.826], [-4.656, 5.576, 5.828], [-1.556, 2.504, 5.828], [1.552, 5.579, 5.825], [-1.552, 7.476, 5.832], [-1.556, 5.577, 5.832], [-4.654, 4.991, 7.624], [1.55, 4.997, 7.622], [-1.559, 4.995, 7.632], [1.566, 3.096, 7.615], [-1.548, 8.067, 7.625], [-1.56, 3.098, 7.619], [0.006, 0.613, 8.5], [0.005, 2.507, 8.488], [-0.008, 5.596, 8.513], [-3.098, 7.482, 8.528], [-0.001, 7.488, 8.537], [-3.111, 5.577, 8.553], [-3.112, 10.0, 10.302], [-0.001, 3.126, 10.241], [0.003, 4.993, 10.306], [-3.058, 8.11, 10.307], [-3.137, 4.996, 10.362], [-3.106, 3.099, 10.353], [1.55, 5.561, 11.141], [-4.699, 5.738, 11.195], [-1.554, 5.561, 11.224], [-1.494, 2.475, 11.231], [1.552, 2.723, 11.23], [-1.551, 7.499, 11.306], [-5.011, 5.774, 13.042], [-1.581, 5.114, 13.076], [2.076, 4.474, 13.384], [-0.272, 2.973, 13.512], [-3.83, 3.775, 13.617], [-2.904, 7.156, 13.62], [0.54, 6.504, 13.612], [1.519, 2.626, 15.46], [-2.507, 9.063, 15.479], [-0.634, 1.212, 15.453], [0.149, 4.751, 15.471], [-2.038, 3.366, 15.485], [-3.36, 5.47, 15.529], [-1.157, 6.846, 15.522], [-5.142, 5.83, 17.507], [-0.258, 2.986, 17.438], [-1.588, 5.117, 17.53], [-2.926, 7.251, 17.494], [1.955, 4.407, 17.457], [0.635, 6.54, 17.457], [-3.813, 3.695, 17.501], [1.512, 2.641, 19.491], [0.2, 4.766, 19.482], [-1.14, 6.909, 19.483], [-2.487, 9.029, 19.488], [-0.696, 1.212, 19.491], [-2.035, 3.324, 19.487], [-3.377, 5.478, 19.494], [-5.138, 5.832, 21.547], [-0.252, 2.988, 21.49], [-1.589, 5.12, 21.443], [-2.926, 7.253, 21.5], [1.964, 4.41, 21.514], [0.635, 6.542, 21.477], [-3.815, 3.702, 21.479]]}}], "notes_on_the_results": {"notes": ["the search could add or remove atoms at the chemical potentials given, as if from a reservoir, and the interface energy includes what that gained; had the two crystals been their only source, with pure elements left over, the same cells would give 2.54 J/m², or less if those elements reacted in turn"]}, "run_times": ["structure search with the learned potential PET-MAD, 2 runs (100 to 157 atoms): 414 to 722 s each on 16 vCPUs (AMD EPYC).", "r²SCAN relaxation in our DFT code, 2 runs (100 to 157 atoms): 275 to 300 s each on 16 vCPUs (Intel Xeon).", "r²SCAN single point in our DFT code (100 atoms): 332 s on 16 vCPUs (AMD EPYC).", "r²SCAN single point in our DFT code (157 atoms): 181 s on 16 vCPUs (AMD EPYC)."]}